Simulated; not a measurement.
{"material": "amorphous Zr₆₀Ta₃₄Si₆", "family": "amorphous metals", "design": {"base": "Zr", "second": "Ta", "second_percent": 34, "third": "Si", "third_percent": 6, "fourth": null, "fourth_percent": 0}, "nominal_atomic_percent": {"Si": 6.0, "Ta": 34.0, "Zr": 60.0}, "method": "One cell of this glass, which learned potentials quenched from the melt and DFT then relaxed. One cell's values scatter about the glass's. So fast a quench leaves more disorder than a real glass has, and the composition may really crystallise or unmix. VASP then calculated the cells in r²SCAN at one k-point, without spin. A cell counts as relaxed if no force is over 0.15 eV/Å. For the moduli, our DFT code relaxed the atoms of this cell further, to a tolerance of 0.01 eV/Å, in r²SCAN at one k-point, at VASP's volume and with spin treated as in VASP. Atoms moved by up to 0.30 Å, so the moduli are of a slightly different structure from the other values'. Our DFT code then relaxed the atoms again under each of six strains, at ±1%. A cell gives no moduli if an atom then moves by over 0.15 Å. One k-point is coarse for a metal, so a finer mesh could move the moduli either way. The moduli are Voigt's averages, an upper bound. Neighbours are counted within the mean of their solid-angle shells, and their means are over the atoms. The mean bond length averages each kind of bond's median. The formation energy is from the elements' crystals and molecules, whose runs had their own cutoff and k-meshes, with no correction.", "check_against_measurements": {"summary": "Against measurements on amorphous metals, this method's mean error, and its root-mean-square error in a change, were: density 3% high and 9% (31 cases); Young's modulus 9% low and 17% (58 cases, and 2 with no value). Over amorphous materials of all sorts, they were 1% high and 2% for 50 bond lengths, and 1% high and 13% for 53 coordination numbers. No formation energy or thermal conductivity was compared. Magnetisations were compared almost only for alloys rich in Fe, Co and Ni. The spins start parallel, so a dilute alloy can keep a moment here and really be no ferromagnet, as Co₄₅Y₅₅ did, with 0.12 T. Moduli for which DFT relaxed the atoms under strain, as here, weren't compared with measurements. In those that were, a learned potential proposed how the atoms shift, which relaxes them less fully, and so gives stiffer values. So this record's method is probably further below measured moduli, on average, than that comparison shows.", "properties": {"density": {"bar": "missed, with an error in a change of 9%, against a bar of 5.5% and 80% for predicting no change", "least_change_taken_as_resolved": "10%"}, "Young's modulus": {"bar": "unchecked", "least_change_taken_as_resolved": "22%"}}}, "atoms_in_the_cell": {"Si": 6, "Ta": 34, "Zr": 60}, "density_g_per_cm3": 9.299, "youngs_modulus_gpa": 61.56, "mean_coordination": 12.28, "mean_bond_length_angstrom": 3.103, "formation_energy_ev_per_atom": 0.054, "bulk_modulus_gpa": 113.869, "shear_modulus_gpa": 21.831, "failures": [], "structure_from_the_learned_potential": {"cubic_cell_side_angstrom": 12.843, "positions_angstrom": {"Si": [[3.311, 8.279, 9.154], [4.107, 9.777, 4.182], [7.956, 9.912, 3.954], [1.796, 3.811, 4.704], [8.72, 1.804, 9.154], [12.789, 5.47, 12.784]], "Ta": [[4.775, 2.732, 0.669], [7.46, 5.915, 6.273], [4.47, 0.138, 8.096], [6.115, 0.692, 5.786], [6.511, 3.413, 5.073], [8.697, 7.48, 3.852], [6.043, 8.161, 5.06], [2.924, 12.403, 10.544], [1.098, 12.373, 0.057], [5.224, 0.866, 11.041], [0.431, 11.236, 9.575], [5.134, 1.578, 3.255], [10.957, 0.06, 5.274], [7.14, 3.591, 1.841], [4.992, 6.987, 10.636], [9.287, 1.881, 0.976], [1.373, 3.583, 7.322], [3.862, 0.076, 0.986], [11.145, 0.028, 0.169], [10.249, 6.073, 6.69], [9.524, 7.865, 11.639], [3.939, 8.064, 0.194], [5.634, 7.885, 7.805], [3.221, 2.299, 9.265], [5.426, 5.774, 0.65], [10.692, 7.997, 8.948], [7.997, 7.155, 9.223], [2.546, 1.925, 12.104], [6.043, 5.309, 8.744], [0.731, 8.652, 8.681], [11.953, 4.094, 5.539], [12.072, 8.301, 6.377], [8.033, 1.459, 3.681], [8.143, 6.646, 1.26]], "Zr": [[4.457, 4.122, 11.0], [3.985, 4.239, 3.17], [10.175, 4.538, 0.768], [12.446, 8.054, 11.447], [10.932, 10.628, 11.066], [2.782, 10.701, 8.027], [4.456, 5.513, 5.934], [9.102, 2.304, 6.325], [5.693, 10.648, 6.442], [3.081, 8.378, 6.366], [7.289, 12.536, 8.441], [6.121, 2.619, 8.16], [1.301, 6.284, 5.482], [12.638, 2.57, 0.433], [2.023, 6.645, 11.105], [0.115, 12.287, 2.983], [11.111, 2.112, 3.209], [6.84, 0.528, 0.964], [8.375, 9.946, 9.474], [1.345, 0.62, 7.889], [10.744, 0.088, 8.639], [11.549, 6.842, 4.109], [8.835, 4.417, 8.617], [10.988, 7.36, 1.31], [2.813, 10.325, 1.82], [8.459, 12.536, 11.372], [10.822, 10.522, 7.617], [8.549, 11.899, 5.748], [10.87, 5.519, 10.677], [3.483, 7.264, 3.189], [5.243, 10.333, 9.751], [7.324, 2.629, 11.475], [6.058, 8.695, 2.14], [12.143, 10.143, 1.147], [10.383, 2.545, 11.133], [11.557, 2.949, 8.224], [7.692, 5.443, 11.519], [5.296, 10.911, 12.64], [6.37, 5.887, 3.49], [0.2, 4.682, 2.695], [9.519, 12.16, 2.635], [10.796, 9.935, 4.202], [1.154, 7.549, 1.376], [6.88, 8.477, 11.999], [1.141, 9.265, 4.041], [12.781, 5.911, 8.293], [8.66, 8.687, 6.579], [0.063, 0.986, 10.64], [2.296, 9.702, 11.367], [9.236, 4.551, 3.886], [8.827, 9.812, 1.058], [0.922, 3.919, 10.471], [0.359, 11.122, 6.163], [5.972, 11.653, 3.291], [2.497, 4.706, 0.615], [3.102, 5.599, 8.514], [0.534, 1.534, 5.261], [2.128, 1.9, 2.473], [3.667, 2.353, 6.021], [3.126, 12.264, 4.832]]}}, "structure_relaxed_by_dft": {"cubic_cell_side_angstrom": 12.818, "positions_angstrom": {"Si": [[3.343, 8.189, 9.144], [4.093, 9.732, 4.163], [7.889, 9.965, 4.062], [1.798, 3.792, 4.654], [8.659, 1.846, 9.121], [12.812, 5.464, 12.752]], "Ta": [[4.759, 2.69, 0.596], [7.452, 5.844, 6.358], [4.388, 0.152, 8.011], [6.053, 0.679, 5.723], [6.475, 3.417, 4.978], [8.609, 7.511, 3.963], [5.985, 8.095, 5.105], [2.844, 12.328, 10.529], [0.981, 12.141, 12.764], [5.235, 0.776, 10.964], [0.413, 11.126, 9.552], [5.118, 1.586, 3.161], [10.986, 0.321, 5.553], [7.075, 3.645, 1.811], [4.99, 6.866, 10.663], [9.29, 2.028, 0.956], [1.354, 3.477, 7.269], [3.855, 12.802, 0.849], [11.038, 0.044, 0.315], [10.245, 6.115, 6.7], [9.58, 7.92, 11.673], [3.973, 8.02, 0.227], [5.615, 7.807, 7.775], [3.17, 2.208, 9.24], [5.453, 5.815, 0.673], [10.671, 8.045, 8.965], [8.014, 7.18, 9.182], [2.482, 1.772, 12.044], [6.089, 5.266, 8.863], [0.777, 8.513, 8.679], [11.913, 4.02, 5.525], [12.005, 8.263, 6.375], [8.004, 1.519, 3.598], [8.173, 6.656, 1.376]], "Zr": [[4.39, 3.992, 10.945], [3.954, 4.27, 3.086], [10.206, 4.6, 0.801], [12.498, 8.241, 11.5], [10.978, 10.701, 11.195], [2.809, 10.632, 8.034], [4.421, 5.455, 5.949], [8.948, 2.338, 6.34], [5.707, 10.639, 6.418], [3.064, 8.294, 6.347], [7.125, 12.567, 8.534], [6.071, 2.665, 8.086], [1.247, 6.271, 5.393], [12.623, 2.569, 0.412], [1.958, 6.616, 11.023], [0.202, 12.308, 2.91], [11.115, 2.138, 3.214], [6.864, 0.562, 0.859], [8.385, 10.01, 9.484], [1.212, 0.538, 7.829], [10.603, 0.04, 8.694], [11.429, 6.865, 4.044], [8.955, 4.449, 8.654], [11.06, 7.37, 1.231], [2.829, 10.28, 1.794], [8.498, 12.514, 11.346], [10.853, 10.54, 7.558], [8.533, 11.968, 5.848], [10.941, 5.636, 10.656], [3.471, 7.238, 3.2], [5.265, 10.214, 9.695], [7.271, 2.69, 11.4], [6.082, 8.713, 2.159], [11.977, 10.177, 1.36], [10.356, 2.624, 11.086], [11.535, 2.829, 8.152], [7.814, 5.438, 11.588], [5.53, 10.904, 12.554], [6.319, 5.896, 3.518], [0.23, 4.702, 2.652], [9.496, 12.22, 2.764], [10.682, 9.989, 4.324], [1.222, 7.531, 1.374], [6.918, 8.417, 11.997], [1.071, 9.136, 3.994], [12.769, 5.797, 8.236], [8.588, 8.723, 6.587], [12.766, 0.926, 10.634], [2.458, 9.678, 11.332], [9.16, 4.529, 3.891], [8.749, 9.942, 1.06], [0.922, 3.835, 10.42], [0.377, 11.108, 5.997], [5.942, 11.678, 3.239], [2.553, 4.728, 0.499], [3.091, 5.48, 8.54], [0.635, 1.442, 5.083], [2.191, 1.881, 2.42], [3.683, 2.326, 5.895], [3.162, 12.22, 4.806]]}}, "run_times": ["tight r²SCAN relaxation in our DFT code, 6 runs (100 atoms): 38 to 109 s each on 16 vCPUs (AMD EPYC).", "r²SCAN relaxations in our DFT code at a strain of each sign, 24 runs (100 atoms): 75 to 408 s each on 16 vCPUs (AMD EPYC, Intel Xeon)."]}